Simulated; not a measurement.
{"formula": "Na2MgCl4", "space_group": "Pbam", "property": "refractive index and optical absorption", "method": {"name": "r²SCAN by independent particles, moved to HSE06's gap, without excitons, local fields, phonons or spin–orbit coupling", "program": "dft", "known_error": "In our tests on 54 crystals with direct gaps over 1.2 eV, it missed the refractive index measured below the gap by 3% on average, while Abbe numbers were about a quarter too high, and absorption near the edge was often only half the measured."}, "notes": ["The onsets rest on HSE06's gap, which is too narrow in such halides, and leave out excitons, which lower a real edge and so take back part of that error. In our tests on five, that gap lay from 1.5 eV under the measured edge of absorption to 0.3 above it.", "The remaining notes are on the crystal's structure and ground state.", "The gap of a halide in r²SCAN is typically 25 to 35% too narrow, by our tests."], "caution": "The crystal's structure or ground state is in some doubt; see the notes after the results.", "values": {"refractive_index_at_long_wavelengths": 1.64, "electronic_permittivity": 2.69, "refractive_index_at_589_nm": 1.66, "birefringence_at_long_wavelengths": 0.001, "birefringence_at_589_nm": 0.001, "abbe_number": 50, "onset_of_direct_absorption_at_1_per_μm_eV": 6.48, "onset_above_band_gap_eV": 0.08, "onset_of_direct_absorption_at_10_per_μm_eV": 7.28, "direct_absorption_at_589_nm_per_μm": 0, "efficiency_of_an_ideal_solar_cell_0.5_μm_thick_by_direct_absorption_percent": 0.0}, "measured": ["Measured: refractive index 1.579 (at 589 nm, least principal value).", "Measured: refractive index 1.6 (at 589 nm, greatest principal value)."], "structure": {"cell": {"a": 6.88, "b": 11.881, "c": 3.799}, "sites": [["Na", "4g", 0.0838, 0.3193, 0], ["Mg", "2b", 0, 0, 0.5], ["Cl", "4g", 0.2373, 0.0443, 0], ["Cl", "4h", 0.1218, 0.8046, 0.5]], "relaxed_in": "r²SCAN", "starting_structure": "a calculated one from the Materials Project"}, "ground_state": {"method": "r²SCAN", "program": "dft", "energy_above_hull_meV_per_atom": 8, "magnetic_order": "none"}, "notes_on_the_results": {"notes": ["Every transition is moved up by 0.60 eV, which makes the least direct gap 6.41 eV, as in HSE06. That is also its band gap, to within 0.02 eV.", "The transition across r²SCAN's least direct gap, at Γ, is allowed: its Kane energy 2|p|²/m is 2.85 eV, as a mean over polarisations (0.00 along a, 8.5 along b and 0.00 along c). That is summed over the 2 transitions within about 0.03 eV of the lowest. Another strong transition lies only 0.14 eV higher, and isn't counted.", "Some polarisation reaches 1 per μm at 6.42 eV, and at 6.61 eV all of them do, a spread of 0.19 eV. By axis, it is first reached at 6.61 eV along a, 6.42 eV along b and 6.56 eV along c.", "Up to 13 eV, the mean ε₂, smoothed, has peaks of 5.3 at 10.6 eV and 4.9 at 12.5 eV.", "The remaining notes are on the crystal's structure and ground state.", "Learned potentials relaxed some other structures of this formula and put them higher, and DFT didn't calculate them, so one may still be lower."]}, "run_times": {"this_property": ["HSE06 single point with band energies (14 atoms, 20 k-points, bands at 7 k-points): 12 s on 16 vCPUs (AMD EPYC).", "r²SCAN single point with independent-particle optics, 2 runs (14 atoms, 60 k-points): 16 s (1 k-point for the optics, 38 empty bands) and 5.8 min (63 empty bands) on 4 vCPUs (AMD EPYC).", "Together these used 28 vCPU-minutes."]}}